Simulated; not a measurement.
{"material": "amorphous SiO₂/largely crystalline HfO₂ with an oxide layer of 75% Nb and 25% Sn", "family": "dipole layers between amorphous silica and largely crystalline hafnia", "design": {"dopant": "Nb", "codopant": "Sn", "share": 25}, "added_cations_1e14_per_cm2": {"Nb": 5.44, "Sn": 1.81}, "method": "Learned potentials made this structure. NEP89 quenched the two films, and PET-MAD relaxed them, and then, with every mass set to 25 u, melted the middle of the stack at 5000 K, held it at 3200 K for 4.5 ps, cooled it to 1400 K in 9 ps and then to 100 K, and relaxed it. r²SCAN at 500 eV (PAW, Γ point, dipole correction) then relaxed it for up to 12 steps, towards 0.12 eV/Å. Atoms tagged 0 stayed where the potentials put them, and those tagged 2 moved as one body. The undoped stacks' and crystalline oxides' values were calculated beforehand in the DFT code, with the same PAW files. A threshold shift is the vacuum step of a blank, which is the same stack with a layer of HfO₂, less this stack's.", "check_against_measurements": "This method missed its check: for six elements, differences between mean shifts were 0.32 V off, where 0.25 was allowed and predicting no change gives 0.44. That supports a large change's direction, and not its size. The other quantities are unchecked. No measured shift was compared for Nb. No measured shift was compared for Sn.", "limits": "There is no silicon channel, gate metal or fixed charge, and the layer was put at the interface by hand. The potentials have no explicit long-range electrostatics. PET-MAD's energies favour large dipoles more than r²SCAN's do, so it probably exaggerates differences between layers. The slab's free faces can set its gap. The melt's height is fixed by an assumed volume for each oxide, which the added thickness mostly repeats.", "note": "This is one small glass. Its step scatters from glass to glass by 0.6 to 1.2 V, depending on the layer, so only the mean of many is a prediction. A state's shares are as the DFT code divides it among the atoms, and another division would give other shares.", "zero_of_the_shifts": "The blank only adds HfO₂ to HfO₂, which should shift nothing, yet its vacuum step lies 0.26 ± 0.05 V from that of the stack with no layer, for an unknown cause. So the zero of these shifts is unsure by about that much, and those from the blank were mostly more negative than the measured ones. This layer's mean shift is negative from the blank and positive from the stack with no layer, so the calculation doesn't show which way it moves a threshold.", "threshold_shift_of_all_cells_V": {"mean": -0.261, "standard_error": 0.077, "cells": 123, "mean_from_the_stack_with_no_layer": 0.012}, "r2SCAN": {"vacuum_step_hafnia_less_silica_eV": -1.711, "slab_gap_eV": 3.465, "highest_filled_state_shares": {"O": 0.96, "Si": 0.01, "Hf": 0.01, "Nb": 0.01, "Sn": 0.01}, "lowest_empty_state_shares": {"O": 0.36, "Si": 0.01, "Hf": 0.01, "Nb": 0.6, "Sn": 0.02}, "threshold_shift_V": 0.346, "largest_force_left_eV_per_angstrom": 0.119, "dopants": {"Nb": {"effective_coordination_number": 4.5, "oxygen_bond_angstrom": 1.912, "share_of_its_oxygens_on_Si": 0.36, "share_of_its_oxygens_on_Hf": 0.5}, "Sn": {"effective_coordination_number": 5.18, "oxygen_bond_angstrom": 2.033, "share_of_its_oxygens_on_Si": 0.64, "share_of_its_oxygens_on_Hf": 0.36}}, "Si_O_Si_bridges": 39, "oxygens_on_one_Si": 18, "O_O_bonds": 0}, "structure_from_the_learned_potentials": {"cell_angstrom": [10.5, 10.5, 30.0], "elements": "O O O O O Si Si O Si Si Si Si O O O O O O Si O O O Si O Si Si O Si Si O O O O O O Si O O O O Si O O O O Si Si Si O O O Si Si Si O O O O O O O Si O O O Si O O Si Si O O Hf O O O Hf Hf O O O O Hf O O Hf O O Hf O Hf O O O Hf O O O O O Hf Hf O O O O O O O Hf O O O O O O O Hf Hf Hf Hf O O O O O Hf O O Hf Hf O O Hf Hf O O Hf Hf O Hf Hf O O Nb O O O O O Sn O O O Nb O Nb Nb O O O Nb O O O Sn Nb O O O O", "tags": "000111011101001011000011101100111010001100010100101011000010011110001111122112112121112111222211122221122222211211121122211122222212112112111221111111111111111111111111111", "positions_angstrom": [[0.65, 7.372, 8.813], [7.923, 1.244, 9.042], [8.606, 9.774, 6.029], [0.774, 5.071, 10.357], [2.812, 9.217, 10.362], [7.67, 7.103, 10.155], [7.054, 9.508, 6.472], [7.09, 5.971, 11.144], [8.028, 2.898, 9.444], [6.547, 4.496, 11.618], [3.577, 5.791, 7.404], [5.57, 8.882, 16.798], [9.646, 9.429, 8.336], [1.666, 3.479, 5.477], [9.234, 7.45, 10.34], [0.365, 2.667, 7.575], [1.234, 2.088, 15.385], [2.846, 6.583, 11.176], [6.63, 6.561, 7.207], [2.725, 1.775, 7.098], [2.504, 6.864, 6.805], [7.392, 6.573, 8.652], [2.234, 2.665, 11.963], [2.232, 1.089, 11.478], [6.533, 2.992, 15.637], [6.426, 0.661, 8.779], [5.684, 0.246, 10.196], [10.322, 4.154, 11.288], [10.016, 9.482, 6.768], [9.395, 3.806, 5.704], [9.286, 3.32, 10.363], [9.746, 5.128, 12.448], [6.313, 10.34, 16.49], [0.58, 0.2, 6.585], [0.861, 8.607, 14.908], [1.262, 1.297, 7.588], [8.175, 3.65, 8.017], [7.003, 2.709, 5.778], [6.73, 3.446, 10.336], [2.888, 3.798, 10.96], [0.353, 3.848, 6.428], [1.536, 0.612, 9.017], [5.041, 6.431, 7.496], [6.668, 7.806, 17.203], [3.737, 4.37, 6.658], [3.247, 8.135, 11.508], [5.783, 1.675, 6.087], [3.136, 2.977, 6.093], [0.667, 3.026, 12.084], [4.432, 2.27, 5.36], [2.974, 2.895, 13.423], [7.929, 3.869, 6.431], [2.386, 5.252, 10.345], [1.723, 10.407, 10.445], [6.676, 9.743, 8.044], [6.801, 7.912, 6.302], [5.627, 1.62, 7.722], [6.175, 0.134, 5.645], [7.091, 8.576, 10.427], [0.434, 5.36, 7.045], [0.163, 8.031, 6.352], [10.212, 8.479, 9.559], [0.344, 9.523, 10.656], [6.52, 9.953, 12.64], [2.71, 8.659, 12.923], [0.928, 6.899, 7.258], [2.892, 5.455, 8.835], [7.207, 5.324, 6.32], [5.976, 9.44, 11.153], [0.037, 2.931, 16.043], [5.102, 4.608, 12.314], [4.853, 8.346, 11.488], [1.567, 10.239, 20.463], [1.528, 0.108, 22.627], [10.272, 8.213, 24.637], [6.6, 9.148, 20.412], [3.199, 7.662, 18.919], [3.276, 1.524, 23.11], [1.56, 6.167, 18.8], [10.289, 9.222, 20.794], [6.777, 0.155, 24.582], [3.264, 1.201, 20.974], [10.274, 6.773, 23.114], [3.666, 6.492, 14.207], [0.553, 6.078, 15.187], [10.39, 2.485, 19.232], [5.024, 7.888, 22.823], [3.41, 9.162, 20.433], [10.3, 7.678, 19.318], [7.138, 1.572, 14.856], [5.025, 9.361, 24.212], [8.536, 5.359, 22.628], [3.275, 0.155, 24.583], [8.522, 7.885, 22.826], [3.333, 2.423, 19.268], [4.978, 3.171, 15.192], [6.804, 3.994, 20.794], [6.771, 8.214, 24.64], [5.024, 2.639, 22.82], [6.776, 5.404, 24.582], [5.025, 4.11, 24.211], [1.615, 5.051, 20.545], [6.863, 6.437, 20.998], [10.278, 5.404, 24.587], [3.275, 5.406, 24.585], [3.276, 8.215, 24.638], [8.536, 0.108, 22.628], [1.527, 5.358, 22.628], [10.277, 0.153, 24.585], [6.952, 7.516, 19.194], [10.108, 1.27, 20.859], [8.525, 2.636, 22.825], [10.256, 3.995, 20.768], [0.347, 4.11, 17.103], [10.166, 7.387, 17.247], [1.524, 7.886, 22.827], [8.542, 6.165, 19.111], [2.911, 8.258, 14.845], [3.273, 6.775, 23.112], [6.772, 6.775, 23.114], [1.525, 9.36, 24.213], [5.039, 6.602, 19.1], [3.344, 3.942, 20.815], [8.198, 0.885, 18.842], [5.03, 0.112, 22.627], [10.277, 2.964, 24.635], [8.525, 9.359, 24.213], [6.773, 2.965, 24.636], [1.528, 2.636, 22.823], [1.527, 4.11, 24.212], [8.504, 10.248, 20.512], [3.277, 2.964, 24.637], [6.832, 1.227, 20.999], [4.989, 5.142, 20.516], [6.774, 1.526, 23.112], [10.324, 6.468, 20.966], [5.074, 1.154, 19.093], [8.528, 4.11, 24.212], [5.002, 10.368, 20.567], [4.467, 9.001, 17.951], [6.681, 2.501, 19.306], [10.276, 1.523, 23.111], [5.026, 5.36, 22.626], [1.456, 8.774, 18.98], [8.535, 4.929, 20.547], [9.762, 1.886, 17.045], [2.732, 7.246, 16.792], [8.612, 8.764, 19.038], [2.848, 10.345, 15.537], [1.605, 3.532, 19.168], [4.026, 4.597, 14.024], [7.525, 4.029, 12.83], [7.301, 4.365, 15.361], [2.775, 4.511, 15.786], [8.702, 4.92, 14.041], [9.704, 3.505, 14.789], [9.802, 7.97, 15.562], [3.06, 1.639, 15.463], [8.622, 6.761, 14.535], [8.532, 3.488, 19.16], [8.849, 9.634, 15.817], [6.029, 10.48, 14.377], [3.373, 2.045, 17.185], [6.875, 2.428, 17.142], [1.488, 1.091, 19.036], [8.135, 0.705, 16.846], [1.58, 5.63, 16.594], [5.039, 8.83, 15.195], [5.03, 3.7, 19.005], [3.189, 6.498, 20.879], [4.578, 0.87, 14.073]]}, "structure_after_r2SCAN": {"cell_angstrom": [10.5, 10.5, 30.0], "elements": "O O O O O Si Si O Si Si Si Si O O O O O O Si O O O Si O Si Si O Si Si O O O O O O Si O O O O Si O O O O Si Si Si O O O Si Si Si O O O O O O O Si O O O Si O O Si Si O O Hf O O O Hf Hf O O O O Hf O O Hf O O Hf O Hf O O O Hf O O O O O Hf Hf O O O O O O O Hf O O O O O O O Hf Hf Hf Hf O O O O O Hf O O Hf Hf O O Hf Hf O O Hf Hf O Hf Hf O O Nb O O O O O Sn O O O Nb O Nb Nb O O O Nb O O O Sn Nb O O O O", "tags": "000111011101001011000011101100111010001100010100101011000010011110001111122112112121112111222211122221122222211211121122211122222212112112111221111111111111111111111111111", "positions_angstrom": [[0.65, 7.372, 8.813], [7.923, 1.244, 9.042], [8.606, 9.774, 6.029], [0.802, 4.974, 10.321], [2.793, 9.098, 10.217], [7.683, 7.058, 10.154], [7.054, 9.508, 6.472], [7.114, 5.922, 11.144], [8.033, 2.875, 9.421], [6.568, 4.438, 11.589], [3.577, 5.791, 7.404], [5.538, 8.5, 16.548], [9.646, 9.429, 8.336], [1.666, 3.479, 5.477], [9.237, 7.433, 10.352], [0.365, 2.667, 7.575], [1.196, 1.756, 15.115], [2.867, 6.486, 11.151], [6.63, 6.561, 7.207], [2.725, 1.775, 7.098], [2.504, 6.864, 6.805], [7.392, 6.573, 8.652], [2.282, 2.534, 11.858], [2.316, 0.954, 11.432], [6.571, 2.758, 15.514], [6.426, 0.661, 8.779], [5.672, 0.225, 10.18], [10.358, 4.031, 11.226], [10.016, 9.482, 6.768], [9.395, 3.806, 5.704], [9.316, 3.221, 10.311], [9.747, 4.978, 12.371], [6.28, 9.976, 16.333], [0.58, 0.2, 6.585], [0.761, 8.162, 14.64], [1.262, 1.297, 7.588], [8.175, 3.65, 8.017], [7.003, 2.709, 5.778], [6.739, 3.419, 10.294], [2.926, 3.692, 10.879], [0.353, 3.848, 6.428], [1.536, 0.612, 9.017], [5.041, 6.431, 7.496], [6.614, 7.38, 16.893], [3.737, 4.37, 6.658], [3.237, 8.051, 11.395], [5.783, 1.675, 6.087], [3.136, 2.977, 6.093], [0.721, 2.891, 11.982], [4.432, 2.27, 5.36], [3.024, 2.717, 13.311], [7.929, 3.869, 6.431], [2.407, 5.163, 10.322], [1.745, 10.321, 10.391], [6.676, 9.743, 8.044], [6.801, 7.912, 6.302], [5.627, 1.62, 7.722], [6.175, 0.134, 5.645], [7.077, 8.526, 10.351], [0.434, 5.36, 7.045], [0.163, 8.031, 6.352], [10.2, 8.464, 9.555], [0.353, 9.491, 10.652], [6.59, 9.822, 12.542], [2.662, 8.577, 12.789], [0.928, 6.899, 7.258], [2.892, 5.455, 8.835], [7.207, 5.324, 6.32], [5.969, 9.383, 11.072], [-0.027, 2.553, 15.783], [5.107, 4.525, 12.249], [4.833, 8.31, 11.418], [1.474, 9.7, 20.187], [1.436, -0.492, 22.342], [10.181, 7.613, 24.352], [6.502, 8.597, 20.091], [3.121, 7.166, 18.629], [3.184, 0.924, 22.825], [1.473, 5.661, 18.511], [10.193, 8.656, 20.529], [6.685, -0.446, 24.296], [3.17, 0.635, 20.698], [10.182, 6.173, 22.828], [3.569, 6.279, 14.032], [0.18, 5.568, 14.909], [10.293, 1.924, 19.0], [4.932, 7.287, 22.538], [3.328, 8.613, 20.149], [10.216, 7.152, 19.057], [7.135, 1.303, 14.736], [4.933, 8.761, 23.927], [8.444, 4.759, 22.342], [3.183, -0.445, 24.298], [8.43, 7.285, 22.54], [3.236, 1.915, 19.023], [5.034, 3.008, 15.06], [6.723, 3.449, 20.562], [6.679, 7.613, 24.354], [4.932, 2.039, 22.535], [6.684, 4.804, 24.297], [4.933, 3.51, 23.925], [1.514, 4.5, 20.251], [6.764, 5.888, 20.693], [10.186, 4.804, 24.302], [3.183, 4.806, 24.3], [3.184, 7.615, 24.352], [8.444, -0.493, 22.342], [1.435, 4.758, 22.343], [10.185, -0.447, 24.3], [6.865, 6.976, 18.875], [10.048, 0.685, 20.6], [8.433, 2.036, 22.54], [10.172, 3.422, 20.52], [0.285, 3.732, 16.841], [10.142, 6.925, 16.98], [1.432, 7.286, 22.541], [8.452, 5.626, 18.814], [2.82, 8.024, 14.666], [3.181, 6.175, 22.827], [6.68, 6.174, 22.828], [1.433, 8.76, 23.927], [4.951, 6.081, 18.785], [3.245, 3.397, 20.541], [8.199, 0.398, 18.588], [4.938, -0.488, 22.342], [10.185, 2.363, 24.349], [8.433, 8.759, 23.927], [6.681, 2.365, 24.351], [1.436, 2.036, 22.538], [1.435, 3.509, 23.927], [8.41, 9.685, 20.224], [3.185, 2.364, 24.351], [6.746, 0.643, 20.718], [4.896, 4.628, 20.228], [6.682, 0.926, 22.826], [10.221, 5.886, 20.675], [4.98, 0.65, 18.824], [8.436, 3.51, 23.926], [4.912, 9.823, 20.268], [4.416, 8.529, 17.695], [6.587, 1.991, 19.094], [10.184, 0.923, 22.825], [4.934, 4.76, 22.341], [1.367, 8.255, 18.729], [8.455, 4.394, 20.262], [9.746, 1.483, 16.8], [2.537, 6.904, 16.537], [8.528, 8.221, 18.761], [2.798, 10.05, 15.359], [1.492, 2.998, 18.887], [4.039, 4.403, 13.936], [7.51, 3.914, 12.799], [7.407, 4.11, 15.365], [2.647, 4.281, 15.552], [8.771, 4.71, 13.991], [9.618, 3.079, 14.541], [9.681, 7.64, 15.341], [3.013, 1.344, 15.225], [8.425, 6.585, 14.341], [8.452, 2.964, 18.918], [8.824, 9.314, 15.635], [5.979, 10.232, 14.241], [3.337, 1.758, 16.931], [6.824, 2.073, 16.989], [1.414, 0.555, 18.757], [8.084, 0.39, 16.595], [1.351, 5.317, 16.325], [4.993, 8.551, 14.964], [4.955, 3.193, 18.77], [3.104, 5.94, 20.589], [4.552, 0.657, 13.902]]}, "run_times": ["melt and quench of 2 cells with the learned potential PET-MAD, 64 runs (171 atoms): 3,361 to 6,929 s each on 4 vCPUs (AMD EPYC, Intel Xeon).", "r²SCAN relaxation, 128 runs (171 atoms): 155 to 892 s each on 16 vCPUs (AMD EPYC, Intel Xeon).", "HSE06 single point, 4 runs (171 atoms): 633 to 824 s each on 16 vCPUs (AMD EPYC, Intel Xeon)."]}